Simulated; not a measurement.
{"title": "Selective deposition: binding and first reactions of W(CO)₆ [hexacarbonyltungsten] on amorphous Al₂O₃ with 7.2 OH per nm²", "notation": "A star marks what is bound to the surface. CO is carbonyl.", "series": [{"series": "Selective deposition: W(CO)₆ [hexacarbonyltungsten] on each surface", "what_changes": "the surface"}, {"series": "Selective deposition: each precursor on amorphous Al₂O₃ with 7.2 OH per nm²", "what_changes": "the precursor"}], "method": {"slab": "The slab was cut from a glass that the learned potential PET-MAD-S 1.6 quenched from the melt, and that r²SCAN+rVV10 relaxed to zero stress. Its lower part is held, and carries three split water molecules. That potential placed the water, and annealed the slab, and r²SCAN+rVV10 then chose among several forms. For this record DFT relaxed all but the 52 held atoms of the slab's 111 (Al₃₆H₁₄O₆₁), in a periodic cell of 10.36 by 10.70 Å at 90° (1.11 nm²) that is 32.5 Å high.", "dft": "Plane-wave PAW DFT, with a cutoff of 540 eV (around which the plane waves fade out), the Γ point alone, Gaussian smearing of 0.01 eV and a dipole correction. Each gas is one molecule in a box, at the same cutoff. Structures were converged on r²SCAN+rVV10's own forces, to 0.03 eV/Å unless a doubt says otherwise, by our optimiser, in which a learned potential only chooses the next point. Each energy is then a single point with a search for lower electronic states, magnetic ones included. The values in HSE06-D3(BJ), optB88-vdW, rev-vdW-DF2 and ωB97M-V are such single points on r²SCAN+rVV10's structures, and not those methods' own minima or saddles.", "search_for_poses": "Poses of the whole molecule were proposed by the learned potential PET-MAD-S 1.6.0 and another learned potential, from 240 starts and by brief heating. DFT relaxed 6 of the lowest. The bound state is the lowest that stayed whole, of those and of the reactions' own starts, and a lower one may exist.", "search_for_reactions": "The sorts of reaction were chosen by rule, from the molecule's groups and the face's sites. Each was searched with the potential PET-MAD (PET-MAD-S 1.6, learned from r²SCAN without spin), with D3(BJ) added, from many docked starts at a few sites of each kind and from the lowest poses, by climbing from half-made bonds and by driving them. A second search with a learned potential proposed further paths. DFT followed the likeliest paths of the likeliest sorts, going by their tops and by how firmly their products are held. A product is its own path's, and a lower one may lie at another site. A saddle has a negative curvature in DFT, and was followed down on both sides. No barrier was searched for between the gas, the bound state and a path's own start, unless its outcome or doubts say so. A lower path, or another reaction altogether, may exist.", "warnings": "The optimiser's points go through the program's interface for dynamics, which can warn of a trajectory's energy whenever the search jumps to an unrelated structure. A real change of electronic state at a given structure shows against its single point, and is then listed as a doubt.", "states": "All of these are r²SCAN+rVV10's, unless a key names another method. An atom's number is its place in the cell, and a bonded neighbour is any atom within about 1.3 times the sum of the covalent radii, which at a saddle can be a mere contact. Energies count from the surface before the step, with any arriving gas far away. An imaginary wavenumber is from DFT's curvature along a direction that the optimiser's model gave, so its size is a lower limit. A slab's gap and edges are those of the whole thin slab at its k-points, surface states and underside included, so they aren't the material's own. Where a molecule has no bound empty level, its LUMO is a state of its box. The dipole is the whole cell's, and is positive where its positive end is on top. Lists of vibrations hold the other atoms still, and so can give a smaller imaginary one. Positions are those of the molecule and the atoms that hold it, with the vacuum along +z."}, "known_errors": ["This method's transition states missed our check against measurements: r²SCAN+rVV10 put 18 of 19, mostly of small molecules on silicon and metals, lower against the gas than experiments do, and was off by 0.38 eV on average (76% of their mean size, or 3.7 decades in a rate at 250 °C), and rev-vdW-DF2 by 0.30 eV (59%). A second check judged r²SCAN+rVV10's mean errors by pass marks that we fixed beforehand. Its measurements are mostly of small molecules, and its desorptions mostly of weakly bound ones, near 200 K. The 55 free-energy barriers to desorption from metals were 22% off, mostly too high, which passes, but is no better than guessing one value for all (rev-vdW-DF2 was 30% off, mostly too low, and misses). Without Au and Ag r²SCAN+rVV10's error is 32%, which would miss. The 31 on bare oxides and graphite were 18% off, which passes (rev-vdW-DF2 was 29% off, and misses). The 20 prefactors of desorption were 1.5 decades off, mostly too high, which only just passes, but is no better than guessing one value for all. The 16 free-energy barriers to a first reaction on metals were 26% off, mostly too low, which misses (rev-vdW-DF2 was 26% off, mostly too low, and misses). The 14 free-energy barriers to a layer's decomposition on metals were 51% off, mostly too high, which misses, and is no better than guessing one value for all (rev-vdW-DF2 was 50% off, and misses). The worst was four times too high, in a perfect layer that left its fragments no free site, and 3 more layers gave no value. The 10 chances that a precursor reacts at a collision were 4.2 decades off, too high in 8, which misses, and is no better than guessing one value for all (rev-vdW-DF2 was 4.0 decades off, too high in 8, and misses). About half of those references are our estimates from the dose that saturates a face, whereas the calculation is for its best site. The 12 chances that H₂ or CH₄ reacts at a collision with a metal were 1.6 decades off, too high in 12, which passes (rev-vdW-DF2 was 1.0 decades off, too high in 10, and passes). The 43 full layers' densities were 27% off, which misses. On metals the outcome was right for 42 of 43 molecules that react on heating, and 18 of 27 that leave whole, which misses. Another 5 of its slowest cases hadn't ended. No rate was checked for a precursor of Mo, Ru or Hf, on a native oxide, or for any precursor on a layer.", "In r²SCAN+rVV10, 39 bound states moved by 0.02 eV on average (1% of the binding), and by 0.2 eV at most. The tops of 34 fastest reactions moved by 0.11 eV (11% of the barrier): four were lower by 0.1 to 0.5 eV, and three were higher, the worst by 0.8 and 1.2 eV. Once a slower reaction's top fell by 0.5 eV, which made it the fastest. Both searches share their potentials and their rules for sites, so they can miss the same path.", "Outside the rates, energies are electronic ones, extrapolated to no smearing, with no zero-point, thermal or entropy terms and no spin–orbit coupling. They hold for this slab and coverage, and the slab's size wasn't varied for this case.", "The face is one ideal slab, without steps, defects or impurities other than any that its description names, and it carries one such molecule in each cell.", "These are calculated steps on ideal slabs, and no forecast of whether or where a film grows, even where the methods agree. A rule that we built on such steps called 22 of 50 published cases of selective deposition rightly (44%), where always saying “no selectivity” gets 25.", "The Al₂O₃ slab isn't in its lowest form. The values here count from the slab as it was prepared, unless they say otherwise."], "doubts": ["This is one patch of 1.1 nm² of one glass, whose sites differ from each other and from other patches'.", "Some of these results are doubtful; see the notes after them."], "binding": {"value": {"quantity": "adsorption energy, which is negative where it binds. With its sign turned it's the barrier to desorption, if none lies in the way of adsorption", "eV": {"r²SCAN+rVV10": -0.81, "HSE06-D3(BJ)": -0.91, "optB88-vdW": -0.86, "rev-vdW-DF2": -0.61, "ωB97M-V": -0.86}, "agreement": "The slab's 5 methods with dispersion agree on the sign, and span 0.30 eV, or 37% of r²SCAN+rVV10's value."}, "relaxed_poses_above_the_lowest_in_r²SCAN+rVV10_eV": "0.00, 0.01, 0.02, 0.04, 0.04, 0.11. These are the relaxations' own energies, before any search for a lower magnetic state.", "held_by": "1 hydrogen bond between its O and the face's H", "shortest_distances_Å": {"its O to the face's H": 2.07}, "states": {"the surface alone": {"bonded_neighbours_Å": {"Al63": "O66 1.78, O48 1.82, O79 1.82, O77 1.85, O52 1.96", "H101": "O100 0.96"}, "bader_charges_e": {"Al63": 2.6, "H101": 0.61}, "gap_eV": {"r²SCAN+rVV10": 4.59, "HSE06-D3(BJ)": 5.68}, "band_edges_from_the_vacuum_eV": {"r²SCAN+rVV10": {"highest_filled": -6.72, "lowest_empty": -2.14}, "HSE06-D3(BJ)": {"highest_filled": -7.6, "lowest_empty": -1.92}}, "dipole_e_Å": -0.24}, "the free molecule": {"bonded_neighbours_Å": {"W112": "C121 2.05, C119 2.05, C113 2.05, C123 2.05, C117 2.05, C115 2.05", "O116": "C115 1.14", "O124": "C123 1.14"}, "bader_charges_e": {"W112": 1.63, "O116": -1.17, "O124": -1.17}, "homo_lumo_gap_eV": {"r²SCAN+rVV10": 3.86, "HSE06-D3(BJ)": 4.54}}, "the bound molecule": {"bonded_neighbours_Å": {"Al63": "O79 1.79, O66 1.80, O48 1.83, O77 1.84, O52 1.98", "H101": "O100 0.96", "W112": "C115 2.03, C123 2.04, C117 2.05, C113 2.05, C119 2.05, C121 2.06", "O116": "C115 1.15", "O124": "C123 1.14"}, "bader_charges_e": {"Al63": 2.6, "H101": 0.63, "W112": 1.64, "O116": -1.21, "O124": -1.21, "sum over the atoms from the gas": -0.04}, "gap_eV": {"r²SCAN+rVV10": 3.69, "HSE06-D3(BJ)": 4.41}, "dipole_e_Å": -0.3}}, "vibrations": {"method": "r²SCAN+rVV10, harmonic, with imaginary wavenumbers written as negative", "moving_atoms": "C6H2O8W", "zero_point_energy_less_the_reactants_eV": 0.03, "wavenumbers_per_cm": [3732, 2538, 2160, 2062, 2057, 2040, 2024, 1989, 1387, 967, 856, 754, 652, 607, 605, 600, 541, 540, 537, 499, 490, 486, 485, 455, 448, 442, 434, 426, 400, 400, 393, 390, 362, 361, 356, 278, 148, 106, 98, 92, 87, 82, 77, 73, 59, 48, 39, 33, 29, 18, 11]}, "positions_Å": "O48 -0.64 1.31 12.21; O52 2.30 1.45 13.26; Al63 0.39 1.23 13.73; O66 0.97 -0.46 13.52; O77 -0.92 0.85 14.97; O79 0.22 2.90 14.36; O100 7.62 1.60 16.31; H101 7.04 1.83 17.04; W112 2.56 1.18 19.26; C113 2.87 1.49 21.26; O114 3.04 1.67 22.38; C115 4.50 1.55 18.81; O116 5.60 1.75 18.52; C117 2.12 3.17 19.03; O118 1.89 4.28 18.91; C119 3.02 -0.80 19.52; O120 3.28 -1.90 19.72; C121 0.57 0.72 19.54; O122 -0.52 0.40 19.64; C123 2.17 0.95 17.27; O124 1.94 0.85 16.15"}, "reactions": [{"sort": "loss of its CO to the gas", "equation": "W(CO)₆ → W(CO)₅* + CO", "reacting_bonds": {"where_the_path's_search_began": "at an OH bonded to one Al", "bonds_to_form": ["W112–O106"], "bonds_to_break": ["W112–C117"]}, "outcome": "One saddle was found on the path. At the path's start a proton had already moved. Driven back in DFT, that met no clear barrier.", "doubts": ["Some of these results are doubtful; see the notes after them."], "values": [{"quantity": "barrier, from the bound molecule to the highest saddle", "eV": {"r²SCAN+rVV10": 1.35, "HSE06-D3(BJ)": 1.38, "optB88-vdW": 1.25, "rev-vdW-DF2": 1.3, "ωB97M-V": 1.44}, "agreement": "The slab's 5 methods with dispersion span 0.19 eV, or 14% of r²SCAN+rVV10's value."}, {"quantity": "energy of the highest saddle, from the reactants apart", "eV": {"r²SCAN+rVV10": 0.53, "HSE06-D3(BJ)": 0.47, "optB88-vdW": 0.39, "rev-vdW-DF2": 0.69, "ωB97M-V": 0.58}, "agreement": "The slab's 5 methods with dispersion agree on the sign, and span 0.30 eV, or 57% of r²SCAN+rVV10's value."}, {"quantity": "reaction energy with all the products on the surface, from the reactants apart", "eV": {"r²SCAN+rVV10": -0.11, "HSE06-D3(BJ)": -0.26, "optB88-vdW": -0.21, "rev-vdW-DF2": 0.1, "ωB97M-V": -0.2}, "agreement": "The slab's 5 methods with dispersion disagree on the sign, and span 0.36 eV, or 327% of r²SCAN+rVV10's value."}, {"quantity": "reaction energy with the by-product in the gas, from the reactants apart", "eV": {"r²SCAN+rVV10": 0.13, "HSE06-D3(BJ)": -0.04, "optB88-vdW": 0.06, "rev-vdW-DF2": 0.28, "ωB97M-V": 0.02}, "agreement": "The slab's 5 methods with dispersion disagree on the sign, and span 0.32 eV, or 246% of r²SCAN+rVV10's value."}, {"quantity": "desorption energy of the by-product, which includes the surface's relaxation afterwards, with no barrier searched for", "eV": {"r²SCAN+rVV10": 0.25, "HSE06-D3(BJ)": 0.22, "optB88-vdW": 0.27, "rev-vdW-DF2": 0.18, "ωB97M-V": 0.21}, "agreement": "The slab's 5 methods with dispersion agree on the sign, and span 0.09 eV, or 36% of r²SCAN+rVV10's value."}], "states": [{"state": "the path's start", "is": "a minimum", "energy_eV": -0.8, "lengths_Å": {"W112–O106": 3.64, "W112–C117": 2.05}, "bonded_neighbours_Å": {"O106": "H107 0.96, Al75 1.74", "W112": "C115 2.02, C123 2.04, C113 2.05, C117 2.05, C119 2.05, C121 2.07", "C117": "O118 1.14, W112 2.05"}, "bader_charges_e": {"O106": -1.41, "W112": 1.64, "C117": 0.92, "sum over the atoms from the gas": -0.04}, "gap_eV": {"r²SCAN+rVV10": 3.66, "HSE06-D3(BJ)": 4.38}, "dipole_e_Å": -0.3, "other_bonds_since_the_reactants": "O69–H108 formed, and O79–H108 parted"}, {"state": "the saddle", "is": "a saddle", "energy_eV": 0.53, "lengths_Å": {"W112–O106": 2.59, "W112–C117": 2.64}, "angles_deg": {"C117–W112–O106": 65}, "imaginary_wavenumber_per_cm": 124, "bonded_neighbours_Å": {"O106": "H107 0.96, Al75 1.78", "W112": "C119 1.95, C123 2.01, C115 2.02, C113 2.06, C121 2.06, C117 2.64", "C117": "O118 1.14, W112 2.64"}, "bader_charges_e": {"O106": -1.4, "W112": 1.68, "C117": 1.06}, "gap_eV": {"r²SCAN+rVV10": 2.41, "HSE06-D3(BJ)": 3.05}, "dipole_e_Å": -0.63, "other_bonds_since_the_reactants": "O69–H108 formed, and O79–H108 parted"}, {"state": "the path's end", "is": "a minimum", "energy_eV": -0.11, "lengths_Å": {"W112–O106": 2.24, "W112–C117": 3.92}, "bonded_neighbours_Å": {"O106": "H107 0.97, Al75 1.78, W112 2.24", "W112": "C119 1.97, C123 1.99, C121 2.03, C115 2.04, C113 2.06, O106 2.24", "C117": "O118 1.13"}, "bader_charges_e": {"O106": -1.42, "W112": 1.7, "C117": 1.21}, "gap_eV": {"r²SCAN+rVV10": 2.56, "HSE06-D3(BJ)": 3.24}, "dipole_e_Å": -0.81, "other_bonds_since_the_reactants": "O69–H108 formed, and O79–H108 parted"}, {"state": "the surface after the step", "is": "a minimum", "lengths_Å": {"W112–O106": 2.24}, "bonded_neighbours_Å": {"O106": "H107 0.96, Al75 1.78, W112 2.24", "W112": "C119 1.97, C123 2.00, C121 2.03, C115 2.04, C113 2.06, O106 2.24"}, "bader_charges_e": {"O106": -1.39, "W112": 1.69}, "gap_eV": {"r²SCAN+rVV10": 2.56, "HSE06-D3(BJ)": 3.22}, "band_edges_from_the_vacuum_eV": {"r²SCAN+rVV10": {"highest_filled": -5.95, "lowest_empty": -3.38}, "HSE06-D3(BJ)": {"highest_filled": -6.28, "lowest_empty": -3.06}}, "dipole_e_Å": -0.88, "other_bonds_since_the_reactants": "O69–H108 formed, and O79–H108 parted"}, {"state": "the leaving gas", "is": "a molecule of CO", "bonded_neighbours_Å": {"C117": "O118 1.13"}, "bader_charges_e": {"C117": 1.21}, "homo_lumo_gap_eV": {"r²SCAN+rVV10": 7.82, "HSE06-D3(BJ)": 9.19}}], "vibrations_at_its_top": {"method": "r²SCAN+rVV10, harmonic, with imaginary wavenumbers written as negative", "moving_atoms": "C6H2O9W", "zero_point_energy_less_the_reactants_eV": -0.0, "wavenumbers_per_cm": [3754, 2501, 2129, 2046, 2027, 2008, 1987, 1957, 1392, 985, 890, 745, 651, 629, 600, 597, 574, 557, 551, 549, 505, 496, 482, 470, 444, 430, 426, 413, 405, 389, 382, 377, 360, 313, 284, 257, 219, 199, 151, 106, 97, 93, 85, 79, 75, 68, 61, 59, 47, 38, 31, 23, 17, -139]}, "positions_Å": {"the saddle": "Al75 9.23 2.54 15.78; O106 10.18 2.81 17.26; H107 10.26 3.77 17.39; W112 12.22 2.09 18.68; C113 12.12 3.24 20.39; O114 12.08 3.83 21.36; C115 14.08 2.66 18.16; O116 15.20 2.81 17.89; C117 12.24 4.61 17.90; O118 12.95 5.50 17.88; C119 13.25 0.78 19.68; O120 13.87 0.00 20.26; C121 10.56 0.99 19.23; O122 9.74 0.24 19.50; C123 12.21 0.97 17.01; O124 12.14 0.37 16.04", "the surface after the step": "Al75 9.19 2.51 15.72; O106 10.05 2.89 17.24; H107 9.90 3.84 17.34; W112 11.69 2.38 18.68; C113 10.53 3.06 20.25; O114 9.99 3.41 21.19; C115 12.44 4.23 18.28; O116 12.89 5.25 17.99; C119 13.05 2.02 20.05; O120 13.86 1.81 20.84; C121 10.93 0.50 18.83; O122 10.53 -0.58 18.87; C123 13.10 1.66 17.46; O124 14.03 1.26 16.91"}, "notes_on_the_results": {"doubts": ["By the path's start, O79–H108 parted too. The energies include that."]}}], "rates": {"about": "Rates are by transition-state theory, from each named method's energies on r²SCAN+rVV10's structures, with a value for each temperature. The spread is the range of the methods' logarithms. rev-vdW-DF2 and optB88-vdW are close kin, so their agreement shows little. Gases are ideal, with their translation, rigid rotation, symmetry number and spin. Calculated vibrations are r²SCAN+rVV10's harmonic ones, of the whole molecule and of the surface's light atoms that it engages. A small imaginary one counts as real, and any under 50 cm⁻¹ is raised to that. Every site is taken to cover 0.2 nm², to match the calculated one, to ignore its neighbours and to trap each molecule that strikes it while it's empty. Desorption follows from that by detailed balance. “At once” marks a constant over kT/h, about 10¹³ s⁻¹, where this theory fails and no spread is given. A reaction's rate is how fast an unreacted site is converted for good, if that were its only reaction. A product can fall back until its by-product leaves, or until a further step uses it up, which is assumed to take a second. Only the time that a site spends unreacted is counted, so a rate can exceed that step's. The rate includes the wait for a molecule, so it can't exceed the collisions, and methods that all reach that limit may still differ on the barrier. Tunnelling, other conformers and a weakly bound molecule's free gliding are left out, so the spread isn't the whole error. These are single steps on an ideal face, and not rates of growth.", "celsius": [150, 250, 350, 450], "gas_pressure_Pa": 10, "log10_collisions_with_a_site_per_second": [4.1, 4.1, 4.1, 4.0], "the_whole_molecule": {"vibrations": "calculated", "entropy_of_adsorption_J_per_mol_K_at_250_C_and_1_bar": -180, "desorption": {"log10_prefactor_per_second_at_250_C": 17.3, "arrhenius_activation_energy_eV_at_250_C": {"r²SCAN+rVV10": 0.69, "rev-vdW-DF2": 0.49, "optB88-vdW": 0.74, "HSE06-D3(BJ)": 0.79, "ωB97M-V": 0.74}, "log10_rate_constant_per_second": {"r²SCAN+rVV10": [9.0, 10.6, 11.7, 12.4], "rev-vdW-DF2": [11.4, 12.5, "at once", "at once"], "optB88-vdW": [8.4, 10.1, 11.3, 12.1], "HSE06-D3(BJ)": [7.8, 9.7, 10.9, 11.7], "ωB97M-V": [8.4, 10.2, 11.3, 12.1], "spread": [3.6, 2.8, null, null]}}, "log10_share_of_sites_taken_if_it_did_not_react": {"r²SCAN+rVV10": [-4.9, -6.5, -7.6, -8.4], "rev-vdW-DF2": [-7.3, -8.4, -9.2, -9.8], "optB88-vdW": [-4.3, -6.0, -7.2, -8.0], "HSE06-D3(BJ)": [-3.7, -5.6, -6.8, -7.7], "ωB97M-V": [-4.3, -6.1, -7.2, -8.1], "spread": [3.6, 2.8, 2.4, 2.1]}}, "reactions": [{"equation": "W(CO)₆ → W(CO)₅* + CO", "vibrations": "calculated", "over_its_transition_state_from_the_bound_molecule": {"log10_prefactor_per_second_at_250_C": 12.9, "arrhenius_activation_energy_eV_at_250_C": {"r²SCAN+rVV10": 1.33, "rev-vdW-DF2": 1.28, "optB88-vdW": 1.23, "HSE06-D3(BJ)": 1.36, "ωB97M-V": 1.42}, "log10_rate_constant_per_second": {"r²SCAN+rVV10": [-2.9, 0.1, 2.1, 3.6], "rev-vdW-DF2": [-2.4, 0.5, 2.5, 3.9], "optB88-vdW": [-1.8, 1.0, 2.9, 4.3], "HSE06-D3(BJ)": [-3.3, -0.2, 1.9, 3.4], "ωB97M-V": [-4.1, -0.8, 1.4, 2.9], "spread": [2.3, 1.8, 1.5, 1.4]}}, "log10_reverse_rate_constant_per_second": {"r²SCAN+rVV10": [4.7, 6.1, 7.1, 7.8], "rev-vdW-DF2": [5.4, 6.7, 7.5, 8.2], "optB88-vdW": [5.3, 6.6, 7.5, 8.1], "HSE06-D3(BJ)": [3.8, 5.3, 6.4, 7.2], "ωB97M-V": [3.1, 4.8, 6.0, 6.8], "spread": [2.3, 1.9, 1.5, 1.4]}, "desorption_of_its_by_product": {"log10_rate_constant_per_second": {"r²SCAN+rVV10": [12.9, "at once", "at once", "at once"], "rev-vdW-DF2": ["at once", "at once", "at once", "at once"], "optB88-vdW": [12.6, "at once", "at once", "at once"], "HSE06-D3(BJ)": ["at once", "at once", "at once", "at once"], "ωB97M-V": ["at once", "at once", "at once", "at once"]}}, "log10_chance_that_a_colliding_molecule_reacts_before_it_leaves": {"r²SCAN+rVV10": [-11.9, -10.5, -9.5, -8.8], "rev-vdW-DF2": [-13.8, -12.0, -10.8, -9.9], "optB88-vdW": [-10.2, -9.1, -8.4, -7.8], "HSE06-D3(BJ)": [-11.2, -9.9, -9.0, -8.3], "ωB97M-V": [-12.5, -11.0, -9.9, -9.1], "spread": [3.6, 2.9, 2.4, 2.1]}, "log10_rate_per_site_per_second": {"r²SCAN+rVV10": [-7.8, -6.4, -5.5, -4.8], "rev-vdW-DF2": [-9.6, -7.9, -6.7, -5.8], "optB88-vdW": [-6.1, -5.1, -4.3, -3.8], "HSE06-D3(BJ)": [-7.0, -5.8, -4.9, -4.3], "ωB97M-V": [-8.4, -6.9, -5.9, -5.1], "spread": [3.5, 2.8, 2.4, 2.0]}}]}, "notes_on_the_results": {"doubts": ["One of the face's protons moved to, or well towards, another atom under the bound molecule. The binding includes that, and no barrier to it was searched for."]}, "run_times": ["placing of the adsorbate's starts, by geometry alone: 3 s on 4 vCPUs (AMD EPYC).", "relaxations with a learned potential, and not DFT, 2 runs (124 atoms): 3 to 98 s each on one shared H100.", "anneals by molecular dynamics, and relaxations with a learned potential, and not DFT, 2 runs (122 to 124 atoms): 19 to 48 s each on one shared H100.", "search for poses with the learned potential PET-MAD-S 1.6.0 and D3 (124 atoms): 2,219 s on 16 vCPUs (AMD EPYC).", "r²SCAN+rVV10 relaxation, with the learned potential PET-MAD choosing the steps, 11 runs (111 to 124 atoms): 35 to 632 s each on 16 vCPUs (AMD EPYC, Intel Xeon).", "r²SCAN+rVV10 single point, with a search for lower electronic states, 9 runs (111 to 124 atoms): 38 to 162 s each on 16 vCPUs (AMD EPYC, Intel Xeon).", "r²SCAN+rVV10 relaxation of a molecule in the DFT code, with the learned potential PET-MAD choosing the steps, 2 runs (2 to 13 atoms): 22 to 50 s each on 8 vCPUs (AMD EPYC, Intel Xeon).", "r²SCAN+rVV10 single point of a molecule in the DFT code, with a search for lower electronic states, 2 runs (2 to 13 atoms): 28 to 44 s each on 8 vCPUs (AMD EPYC, Intel Xeon).", "search for the step's paths with the learned potential PET-MAD and D3(BJ) (124 atoms): 5,055 s on 16 vCPUs (AMD EPYC).", "first guesses at the step's saddles with the learned potential PET-MAD and D3(BJ) (124 atoms): 702 s on 16 vCPUs (AMD EPYC).", "searches for saddles and their ends with a learned potential, and not DFT, 3 runs (124 atoms): 43 to 311 s each on one shared H100.", "turning groups about their bonds, with no energies: 3 s on 4 vCPUs (Intel Xeon).", "checks of the proposed structures with the learned potential PET-MAD and D3(BJ) (124 atoms): 347 s on 8 vCPUs (AMD EPYC).", "r²SCAN+rVV10 search for saddles and their ends in the DFT code, with the learned potential PET-MAD choosing the steps (124 atoms): 2,742 s on 32 vCPUs (Intel Xeon).", "rev-vdW-DF2 single point of a molecule in the DFT code, with a search for lower electronic states, 2 runs (2 to 13 atoms): 17 to 24 s each on 8 vCPUs (AMD EPYC, Intel Xeon).", "optB88-vdW single point of a molecule in the DFT code, with a search for lower electronic states, 2 runs (2 to 13 atoms): 25 to 41 s each on 8 vCPUs (AMD EPYC, Intel Xeon).", "HSE06-D3(BJ) single point of a molecule in the DFT code, with a search for lower electronic states (13 atoms): 11 s on one H200.", "ωB97M-V single point of a molecule in the DFT code, with a search for lower electronic states (13 atoms): 20 s on one H200.", "HSE06-D3(BJ) single point of a molecule in the DFT code, with a search for lower electronic states (2 atoms): 35 s on 8 vCPUs (Intel Xeon).", "ωB97M-V single point of a molecule in the DFT code, with a search for lower electronic states (2 atoms): 74 s on 8 vCPUs (Intel Xeon).", "rev-vdW-DF2 single point, with a search for lower electronic states, 2 runs (111 to 124 atoms): 29 to 657 s each on 16 vCPUs (AMD EPYC, Intel Xeon).", "optB88-vdW single point, with a search for lower electronic states, 2 runs (111 to 124 atoms): 47 to 49 s each on 16 vCPUs (AMD EPYC, Intel Xeon).", "HSE06-D3(BJ) single point, with a search for lower electronic states (111 atoms): 15 s on one H200.", "ωB97M-V single point, with a search for lower electronic states (111 atoms): 27 s on one H200.", "rev-vdW-DF2 single points on 4 structures in the DFT code, with a search for lower electronic states (124 atoms): 236 s on 16 vCPUs (Intel Xeon).", "optB88-vdW single points on 4 structures in the DFT code, with a search for lower electronic states (124 atoms): 164 s on 16 vCPUs (AMD EPYC).", "HSE06-D3(BJ) single points on 4 structures in the DFT code, with a search for lower electronic states (124 atoms): 1,268 s on 16 vCPUs (Intel Xeon).", "ωB97M-V single points on 4 structures in the DFT code, with a search for lower electronic states (124 atoms): 3,318 s on 16 vCPUs (AMD EPYC).", "r²SCAN+rVV10 force constants by finite differences in the DFT code, 12 runs (111 to 124 atoms): 179 to 2,271 s each on 16 vCPUs (AMD EPYC, Intel Xeon).", "r²SCAN+rVV10 force constants by finite differences in the DFT code, 2 runs (2 to 13 atoms): 35 to 1,566 s each on 8 vCPUs (AMD EPYC, Intel Xeon).", "HSE06-D3(BJ) single point, with a search for lower electronic states (124 atoms): 473 s on 16 vCPUs (Intel Xeon).", "ωB97M-V single point, with a search for lower electronic states (124 atoms): 1,881 s on 16 vCPUs (Intel Xeon).", "r²SCAN+rVV10 search for saddles and their ends in the DFT code, with the learned potential PET-MAD choosing the steps (124 atoms): 724 s on 16 vCPUs (AMD EPYC)."]}